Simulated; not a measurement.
{"formula": "Sr3Zn4Sn2", "space_group": "C2/m", "property": "Mössbauer parameters", "of": {"nucleus": "119Sn"}, "method": {"name": "r²SCAN", "program": "dft", "known_error": "In our tests its isomer shifts missed 27 measured ones by 0.12 mm/s on average, and its splittings were typically a quarter off, and too large for tin(II)."}, "notes": ["The parameters are for atoms at rest. Velocities are for the γ ray of 23.87 keV. The splitting has the sign of eQVzz, for the excited level's tabulated quadrupole moment Q of −132 mb (Stone, IAEA, INDC(NDS)-0833, 2021).", "The isomer shift is against CaSnO₃ or SnO₂, from the density at the nucleus by a straight line that is fitted to the measured shifts of 27 sites. How well it ranks similar crystals hasn't been tested.", "Spin–orbit coupling is left out, which can move the gradients at and beside Sn. In our tests it moved some heavy elements' by next to nothing, and Bi's in Bi₂Se₃ by over half."], "values": {"sites": {"Sn": {"isomer_shift_mm_per_s": 1.85, "quadrupole_splitting_mm_per_s": -0.2, "Vzz_1e21_V_per_m2": 2.36, "asymmetry": 0.22, "Vzz_axis": "at 65° to its shortest bond (to Zn)"}}}, "structure": {"cell": {"a": 11.823, "b": 4.605, "c": 9.184, "beta": 104.85}, "sites": [["Sr", "2a", 0, 0, 0], ["Sr", "4i", 0.3322, 0, 0.3339], ["Zn", "4i", 0.0512, 0, 0.3947], ["Zn", "4i", 0.276, 0, 0.9507], ["Sn", "4i", 0.3906, 0, 0.7259]], "relaxed_in": "r²SCAN", "starting_structure": "a calculated one from the Alexandria database"}, "ground_state": {"method": "r²SCAN", "program": "dft", "energy_above_hull_meV_per_atom": 40, "magnetic_order": "none"}, "notes_on_the_results": {"notes": ["By Löwdin's projections, Sn's valence shell holds 1.43 s and 3.67 p electrons, of which the p orbital along the axis of Vzz holds 1.21 electrons, and the two across it 1.23 each on average. These counts move charge from anions to cations, so they compare only between sites with like neighbours, and to about 0.03 electron. In our tests an imbalance of under 0.2 electron followed the gradient poorly. In a few test crystals an s electron was worth about +3.6 mm/s of shift, and a p electron −0.4."]}, "run_times": {"this_property": ["r²SCAN single point with electric field gradients, 2 runs (9 atoms): 21 s (768 k-points) and 38 s (1,728 k-points) on 16 vCPUs (AMD EPYC).", "r²SCAN single point (9 atoms, 450 k-points): 19 s on 16 vCPUs (AMD EPYC).", "Together these used 21 vCPU-minutes."]}}